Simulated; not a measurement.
{"formula": "Pd4Zn3Si", "space_group": "I4/mmm", "property": "relaxed structure and formation energy", "method": {"name": "r²SCAN", "program": "dft", "known_error": "On alloys and other crystals with few anions or none in our tests, it missed measured formation enthalpies by 0.05 eV per atom and volumes by 1.5% on average. Its competing phases and elements may have used any of our builds. Put on one zero, their energies agreed within 0.13 meV per atom in nine of ten, but about one magnetic run in fifty ended in another state."}, "notes": ["A learned potential took the relaxation's first steps, and DFT finished it. No distortion of lower symmetry was looked for, except any that an order of spins or orbitals brings, so the crystal may be unstable against one.", "The hull is built from a list of measured and predicted phases of these elements, in the same method. Most of those were relaxed by a learned potential and then loosely by DFT, which in a few left the potential's cell as it was.", "In our tests the cohesive energies of 22 transition metals missed by 0.4 eV per atom on average, and a compound carries its elements' errors in proportion.", "The states at the Fermi level are averaged over about 0.1 eV.", "A label such as Zn1 counts that element's sites, in the structure's order.", "The formation energy is relative to fcc Pd (ferromagnetic in r²SCAN, unlike the real metal; the moments lower that metal by about 10 meV per Pd atom), hcp Zn and diamond Si.", "Our list of phases has no other structure of this formula, so none was compared."], "structure": {"cell": {"a": 4.173, "c": 12.73}, "sites": [["Pd", "8g", 0, 0.5, 0.1187], ["Zn", "2a", 0, 0, 0], ["Zn", "4e", 0, 0, 0.2481], ["Si", "2b", 0, 0, 0.5]], "relaxed_in": "r²SCAN", "before_relaxation": {"source": "a calculated one from the Alexandria database", "space_group": "I4/mmm", "cell": {"a": 4.171, "c": 13.171}, "sites": [["Pd", "8g", 0, 0.5, 0.1177], ["Zn", "2a", 0, 0, 0], ["Zn", "4e", 0, 0, 0.2484], ["Si", "2b", 0, 0, 0.5]]}}, "values": {"formation_energy_eV_per_atom": -0.54, "energy_above_hull_meV_per_atom": 35, "cohesive_energy_eV_per_atom": 3.72, "band_gap_eV": 0.0, "states_at_fermi_level_per_eV_per_atom": 0.37, "unenhanced_sommerfeld_coefficient_mJ_per_K2_per_mol_of_atoms": 0.88, "density_g_per_cm3": 9.74, "volume_Å3_per_atom": 13.85, "magnetic_order": "none", "dimensions_of_bonding": 3, "is_polar": false, "nearest_neighbours_Å": {"Pd–Si": 2.58, "Pd–Zn": 2.58}, "neighbours": {"Pd": "6 Zn (2 at 2.58, 2 at 2.66 and 2 at 2.69 Å), 2 Si at 2.58 Å and 5 Pd (4 at 2.95 and 1 at 3.02 Å)", "Zn1": "8 Pd at 2.58 Å and 4 Si at 2.95 Å", "Zn2": "8 Pd (4 at 2.66 and 4 at 2.69 Å) and 4 Zn at 2.95 Å", "Si": "8 Pd at 2.58 Å and 4 Zn at 2.95 Å"}, "lowest_mixture_of_other_formulas": [{"formula": "PdZn", "space_group": "P4/mmm", "share_of_atoms": 0.75, "formation_energy_eV_per_atom": -0.596, "structure_is_from": "the Materials Project"}, {"formula": "Pd2Si", "space_group": "P-62m", "share_of_atoms": 0.188, "formation_energy_eV_per_atom": -0.683, "structure_is_from": "the Materials Project"}, {"formula": "Si", "share_of_atoms": 0.062}], "energy_above_that_mixture_meV_per_atom": 35}, "notes_on_the_results": {"notes": ["No lower state came from starting with parallel spins."]}, "run_times": {"relaxation_and_ground_state": ["The learned potential PET-MAD, first guess at the structure, which DFT may not use (8 atoms): 17 s on 4 vCPUs (AMD EPYC).", "r²SCAN single point, 5 runs (8 atoms): from 3 s (288 k-points, light settings) to 12 s (800 k-points) on 4 vCPUs (AMD EPYC), summing to 37 s.", "r²SCAN relaxation (8 atoms, 400 k-points, 7 steps): 13 s on 4 vCPUs (AMD EPYC).", "r²SCAN relaxation (8 atoms, 800 k-points, 9 steps): 14 s on 16 vCPUs (AMD EPYC).", "r²SCAN single point with band energies (8 atoms, 400 k-points, bands at 184 k-points): 22 s on 4 vCPUs (AMD EPYC).", "Together these used 9.7 vCPU-minutes."]}}